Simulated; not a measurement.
{"formula": "ZrTiFe2Ir2Al2", "space_group": "P-4m2", "property": "elastic stiffness", "method": {"name": "r²SCAN, from the stresses under strains of about 1% with the atoms relaxed, at 0 K", "program": "dft", "known_error": "In our tests of r²SCAN on semiconductors and insulators without moments, the bulk modulus was typically 6% from the measured one (167 crystals), and the shear modulus 4%, mostly too high (57)."}, "notes": ["The constants are the independent ones, in Voigt's notation, with x along a and y in the plane of a and b.", "The first three moduli are a polycrystal's, as Hill's means of Reuss's and Voigt's bounds, and they give the sound speeds and the Debye temperature. The hydrostatic bulk modulus is a single crystal's, in the limit of zero pressure. The minimum conductivity is Cahill's estimate of what vibrations alone would carry in the same solid fully disordered, at high temperature, and isn't the crystal's.", "An elastically stable crystal can still have unstable vibrations.", "The values leave out spin–orbit coupling.", "The remaining notes are on the crystal's structure and ground state.", "r²SCAN puts the magnetic metals Cr, Fe and Co too low in energy beside many of their compounds, so one that has been made can seem unstable, most of all where that element is among its competing phases.", "In an intermetallic compound, boride, carbide or silicide of a transition metal, the gap in r²SCAN can be too wide as well as too narrow."], "structure": {"cell": {"a": 4.284, "c": 6.086}, "sites": [["Zr", "1a", 0, 0, 0], ["Ti", "1c", 0.5, 0.5, 0.5], ["Fe", "2g", 0, 0.5, 0.2607], ["Ir", "2g", 0, 0.5, 0.7392], ["Al", "1b", 0.5, 0.5, 0], ["Al", "1d", 0, 0, 0.5]], "relaxed_in": "r²SCAN", "starting_structure": "a calculated one from the Open Quantum Materials Database"}, "values": {"bulk_modulus_GPa": 217, "shear_modulus_GPa": 130, "young_modulus_GPa": 325, "poisson_ratio": 0.25, "elastically_stable": true, "elastic_constants_GPa": {"C11": 391, "C12": 123, "C13": 136, "C33": 380, "C44": 134, "C66": 126}, "density_g_per_cm3": 10.2, "hydrostatic_bulk_modulus_GPa": 217, "bulk_modulus_bounds_GPa": [217, 217], "shear_modulus_bounds_GPa": [130, 130], "universal_anisotropy_index": 0.01, "bulk_over_shear_modulus": 1.67, "young_moduli_along_x_y_z_GPa": [326, 326, 308], "linear_compressibilities_along_x_y_z_per_TPa": [1.54, 1.54, 1.53], "longitudinal_sound_speed_km_per_s": 6.17, "transverse_sound_speed_km_per_s": 3.56, "mean_sound_speed_km_per_s": 3.95, "debye_temperature_K": 489, "minimum_lattice_thermal_conductivity_W_per_m_K": 1.3}, "ground_state": {"method": "r²SCAN", "program": "dft", "energy_above_hull_meV_per_atom": 74, "magnetic_order": "none"}, "run_times": {"this_property": ["r²SCAN relaxation in a fixed cell for the elastic constants, 4 runs (8 atoms, 490 k-points): from 16 s (3 steps) to 21 s (4 steps) on 16 vCPUs, summing to 76 s."]}}